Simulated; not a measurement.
{"series": "Wet etching of Si(CH₃)₃–OH, with 3 further water molecules", "what_changes": "the etchant", "about": "These values are gathered from the members' own records, and the series may have further members that aren't given here. A pair of members is compared in the methods that have both. The methods disagree on it if two put it in opposite orders, each by more than any stated margin, and it's otherwise too close to tell if one is within that margin. Signs are counted likewise. A percentage is null where the mean size is within the margin. Agreement between methods doesn't show that they're right.", "quantities": [{"quantity": "the free-energy barrier at 25 °C, in kJ/mol, as the largest rise from the separate reactants, their complex or an intermediate", "methods_and_checks": ["Each cluster is a free molecule, whose name gives the bond that breaks after a dash, or as atoms 1 and 2 of its SMILES, and one step's rate isn't a film's etch rate. The functionals' values are def2-TZVPD single points by PySCF 2.15.1, in SMD water unless another continuum is named, on B3LYP-D4's structures, which a learned potential proposed, and with B3LYP-D4's vibrations. Any CCSD(T) is Psi4 1.11's DLPNO, with MP2's correction to the basis limit and ωB97M-V's solvation. The separate reactants are the cluster alone, and the etchant with its waters, each at 1 mol/L but for water, which is pure. Every method's barrier is along the path whose top is the lowest found by ωB97M-V, though it may start from a minimum beside that path, and every method's highest free energy is on that same path, which needn't be the lowest by the other methods. These calculations missed their check against measurements. ωB97M-V's barriers are 13 kJ/mol (17%) off on average for molecules in water, and order 49 of 53 clearly different pairs rightly, but its differences are about as far off as the measured ones are large. Against films' etch rates it's 27 kJ/mol (30%) off for Si, Ge and their compounds, and 44 (54%) too low for metals' oxides. It orders only 24 of 35 clear pairs of films rightly, and wrongly makes nitride faster than silica in dilute HF, and Ge slower than Si in H₂O₂.", {"for": ["OH⁻", "H₃O⁺ (hydrolysis)", "water, helped by H₃PO₄"], "about": "Water's own path also runs in such a bath, so a barrier above water's doesn't mean that this etchant slows the step."}, {"for": ["H₃O⁺ (hydrolysis)"], "about": "H₃O⁺ has to stay beside the bond, and one of its own few waters attacks, so its barrier is probably higher than in a bath. "}, {"for": ["HF with H₃O⁺"], "about": "The etchant's parts start together, and the cost of bringing them together from a dilute bath is left out."}], "members": [{"member": "water", "note": "Direct.", "ωB97M-V": 155.2, "PBE0-D3(BJ)": 153.4, "r²SCAN-D4": 144.3, "LC-ωPBE-D3(BJ)": 156.1, "CCSD(T)": 170.8, "ωB97M-V in C-PCM": 161.6}, {"member": "OH⁻", "note": "Associative.", "ωB97M-V": 75.2, "PBE0-D3(BJ)": 82.4, "r²SCAN-D4": 75.8, "LC-ωPBE-D3(BJ)": 84.6, "CCSD(T)": 79.0, "ωB97M-V in C-PCM": 74.8}, {"member": "H₃O⁺ (hydrolysis)", "note": "Direct. Its record lists a doubt.", "ωB97M-V": 66.8, "PBE0-D3(BJ)": 73.1, "r²SCAN-D4": 74.0, "LC-ωPBE-D3(BJ)": 70.8, "CCSD(T)": 71.1, "ωB97M-V in C-PCM": 68.6}, {"member": "HF", "note": "Direct.", "ωB97M-V": 97.5, "PBE0-D3(BJ)": 100.5, "r²SCAN-D4": 97.8, "LC-ωPBE-D3(BJ)": 95.2, "CCSD(T)": 107.6, "ωB97M-V in C-PCM": 119.3}, {"member": "F⁻", "note": "Associative.", "ωB97M-V": 96.4, "PBE0-D3(BJ)": 98.6, "r²SCAN-D4": 89.2, "LC-ωPBE-D3(BJ)": 105.7, "CCSD(T)": 101.3, "ωB97M-V in C-PCM": 94.9}, {"member": "HF₂⁻", "note": "Direct.", "ωB97M-V": 87.2, "PBE0-D3(BJ)": 92.1, "r²SCAN-D4": 84.8, "LC-ωPBE-D3(BJ)": 92.2, "CCSD(T)": 95.3, "ωB97M-V in C-PCM": 99.0}, {"member": "HF with H₃O⁺", "note": "Direct. Its zero leaves out the coming together of HF and H₃O⁺ from a dilute bath, whose free energy is +21 kJ/mol by ωB97M-V at 1 mol/L, from three waters round each.", "ωB97M-V": 53.4, "PBE0-D3(BJ)": 61.5, "r²SCAN-D4": 59.2, "LC-ωPBE-D3(BJ)": 59.6, "ωB97M-V in C-PCM": 53.6}, {"member": "H₃PO₄", "note": "Direct. Its record lists a doubt.", "ωB97M-V": 86.1, "PBE0-D3(BJ)": 92.9, "r²SCAN-D4": 94.0, "LC-ωPBE-D3(BJ)": 87.9, "ωB97M-V in C-PCM": 99.9}, {"member": "water, helped by H₃PO₄", "note": "Associative.", "ωB97M-V": 76.7, "PBE0-D3(BJ)": 79.6, "r²SCAN-D4": 78.6, "LC-ωPBE-D3(BJ)": 78.4, "ωB97M-V in C-PCM": 85.0}], "agreement": {"margin": 4.0, "all methods": {"on_each_member's_sign": {"agree": 9, "disagree": 0}, "on_each_pair's_order": {"agree": 27, "disagree": 5, "too_close_to_tell": 4}}, "PBE0-D3(BJ) against ωB97M-V": {"on_each_member's_sign": {"agree": 9, "disagree": 0}, "on_each_pair's_order": {"agree": 33, "disagree": 0, "too_close_to_tell": 3}, "mean_difference": 4.4, "mean_absolute_difference_as_percent_of_the_mean_size": 5.4, "mean_absolute_difference_in_changes_between_members_as_percent_of_their_mean_size": 11.9}, "r²SCAN-D4 against ωB97M-V": {"on_each_member's_sign": {"agree": 9, "disagree": 0}, "on_each_pair's_order": {"agree": 30, "disagree": 1, "too_close_to_tell": 5}, "mean_difference": 0.356, "mean_absolute_difference_as_percent_of_the_mean_size": 5.6, "mean_absolute_difference_in_changes_between_members_as_percent_of_their_mean_size": 24.7}, "LC-ωPBE-D3(BJ) against ωB97M-V": {"on_each_member's_sign": {"agree": 9, "disagree": 0}, "on_each_pair's_order": {"agree": 31, "disagree": 0, "too_close_to_tell": 5}, "mean_difference": 4.0, "mean_absolute_difference_as_percent_of_the_mean_size": 5.1, "mean_absolute_difference_in_changes_between_members_as_percent_of_their_mean_size": 15.2}, "ωB97M-V in C-PCM against ωB97M-V": {"on_each_member's_sign": {"agree": 9, "disagree": 0}, "on_each_pair's_order": {"agree": 31, "disagree": 2, "too_close_to_tell": 3}, "mean_difference": 6.91, "mean_absolute_difference_as_percent_of_the_mean_size": 8.3, "mean_absolute_difference_in_changes_between_members_as_percent_of_their_mean_size": 30.0}, "CCSD(T) against ωB97M-V": {"on_each_member's_sign": {"agree": 6, "disagree": 0}, "on_each_pair's_order": {"agree": 14, "disagree": 0, "too_close_to_tell": 1}, "mean_difference": 7.8, "mean_absolute_difference_as_percent_of_the_mean_size": 8.1, "mean_absolute_difference_in_changes_between_members_as_percent_of_their_mean_size": 15.4}}}, {"quantity": "the path's highest free energy above the separate reactants at 25 °C, in kJ/mol", "methods_and_checks": ["Each cluster is a free molecule, whose name gives the bond that breaks after a dash, or as atoms 1 and 2 of its SMILES, and one step's rate isn't a film's etch rate. The functionals' values are def2-TZVPD single points by PySCF 2.15.1, in SMD water unless another continuum is named, on B3LYP-D4's structures, which a learned potential proposed, and with B3LYP-D4's vibrations. Any CCSD(T) is Psi4 1.11's DLPNO, with MP2's correction to the basis limit and ωB97M-V's solvation. The separate reactants are the cluster alone, and the etchant with its waters, each at 1 mol/L but for water, which is pure. Every method's barrier is along the path whose top is the lowest found by ωB97M-V, though it may start from a minimum beside that path, and every method's highest free energy is on that same path, which needn't be the lowest by the other methods. These calculations missed their check against measurements. ωB97M-V's barriers are 13 kJ/mol (17%) off on average for molecules in water, and order 49 of 53 clearly different pairs rightly, but its differences are about as far off as the measured ones are large. Against films' etch rates it's 27 kJ/mol (30%) off for Si, Ge and their compounds, and 44 (54%) too low for metals' oxides. It orders only 24 of 35 clear pairs of films rightly, and wrongly makes nitride faster than silica in dilute HF, and Ge slower than Si in H₂O₂.", {"for": ["OH⁻", "H₃O⁺ (hydrolysis)", "water, helped by H₃PO₄"], "about": "Water's own path also runs in such a bath, so a barrier above water's doesn't mean that this etchant slows the step."}, {"for": ["H₃O⁺ (hydrolysis)"], "about": "H₃O⁺ has to stay beside the bond, and one of its own few waters attacks, so its barrier is probably higher than in a bath. "}, {"for": ["HF with H₃O⁺"], "about": "The etchant's parts start together, and the cost of bringing them together from a dilute bath is left out."}], "members": [{"member": "water", "ωB97M-V": 155.2, "PBE0-D3(BJ)": 153.4, "r²SCAN-D4": 144.3, "LC-ωPBE-D3(BJ)": 156.1, "CCSD(T)": 170.8, "ωB97M-V in C-PCM": 161.6}, {"member": "OH⁻", "ωB97M-V": 75.2, "PBE0-D3(BJ)": 82.4, "r²SCAN-D4": 75.8, "LC-ωPBE-D3(BJ)": 84.6, "CCSD(T)": 79.0, "ωB97M-V in C-PCM": 74.8}, {"member": "H₃O⁺ (hydrolysis)", "ωB97M-V": 66.8, "PBE0-D3(BJ)": 73.1, "r²SCAN-D4": 74.0, "LC-ωPBE-D3(BJ)": 70.8, "CCSD(T)": 71.1, "ωB97M-V in C-PCM": 68.6}, {"member": "HF", "ωB97M-V": 97.5, "PBE0-D3(BJ)": 100.5, "r²SCAN-D4": 97.8, "LC-ωPBE-D3(BJ)": 95.2, "CCSD(T)": 107.6, "ωB97M-V in C-PCM": 119.3}, {"member": "F⁻", "ωB97M-V": 96.4, "PBE0-D3(BJ)": 98.6, "r²SCAN-D4": 89.2, "LC-ωPBE-D3(BJ)": 105.7, "CCSD(T)": 101.3, "ωB97M-V in C-PCM": 94.9}, {"member": "HF₂⁻", "ωB97M-V": 87.2, "PBE0-D3(BJ)": 92.1, "r²SCAN-D4": 84.8, "LC-ωPBE-D3(BJ)": 92.2, "CCSD(T)": 95.3, "ωB97M-V in C-PCM": 99.0}, {"member": "HF with H₃O⁺", "ωB97M-V": 53.4, "PBE0-D3(BJ)": 61.5, "r²SCAN-D4": 59.2, "LC-ωPBE-D3(BJ)": 59.6, "ωB97M-V in C-PCM": 53.6}, {"member": "H₃PO₄", "ωB97M-V": 86.1, "PBE0-D3(BJ)": 92.9, "r²SCAN-D4": 94.0, "LC-ωPBE-D3(BJ)": 87.9, "ωB97M-V in C-PCM": 99.9}, {"member": "water, helped by H₃PO₄", "ωB97M-V": 76.7, "PBE0-D3(BJ)": 79.6, "r²SCAN-D4": 78.6, "LC-ωPBE-D3(BJ)": 78.4, "ωB97M-V in C-PCM": 85.0}], "agreement": {"margin": 4.0, "all methods": {"on_each_member's_sign": {"agree": 9, "disagree": 0}, "on_each_pair's_order": {"agree": 27, "disagree": 5, "too_close_to_tell": 4}}, "PBE0-D3(BJ) against ωB97M-V": {"on_each_member's_sign": {"agree": 9, "disagree": 0}, "on_each_pair's_order": {"agree": 33, "disagree": 0, "too_close_to_tell": 3}, "mean_difference": 4.4, "mean_absolute_difference_as_percent_of_the_mean_size": 5.4, "mean_absolute_difference_in_changes_between_members_as_percent_of_their_mean_size": 11.9}, "r²SCAN-D4 against ωB97M-V": {"on_each_member's_sign": {"agree": 9, "disagree": 0}, "on_each_pair's_order": {"agree": 30, "disagree": 1, "too_close_to_tell": 5}, "mean_difference": 0.356, "mean_absolute_difference_as_percent_of_the_mean_size": 5.6, "mean_absolute_difference_in_changes_between_members_as_percent_of_their_mean_size": 24.7}, "LC-ωPBE-D3(BJ) against ωB97M-V": {"on_each_member's_sign": {"agree": 9, "disagree": 0}, "on_each_pair's_order": {"agree": 31, "disagree": 0, "too_close_to_tell": 5}, "mean_difference": 4.0, "mean_absolute_difference_as_percent_of_the_mean_size": 5.1, "mean_absolute_difference_in_changes_between_members_as_percent_of_their_mean_size": 15.2}, "ωB97M-V in C-PCM against ωB97M-V": {"on_each_member's_sign": {"agree": 9, "disagree": 0}, "on_each_pair's_order": {"agree": 31, "disagree": 2, "too_close_to_tell": 3}, "mean_difference": 6.91, "mean_absolute_difference_as_percent_of_the_mean_size": 8.3, "mean_absolute_difference_in_changes_between_members_as_percent_of_their_mean_size": 30.0}, "CCSD(T) against ωB97M-V": {"on_each_member's_sign": {"agree": 6, "disagree": 0}, "on_each_pair's_order": {"agree": 14, "disagree": 0, "too_close_to_tell": 1}, "mean_difference": 7.8, "mean_absolute_difference_as_percent_of_the_mean_size": 8.1, "mean_absolute_difference_in_changes_between_members_as_percent_of_their_mean_size": 15.4}}}, {"quantity": "the free energy of the whole reaction with the neutral reagent, between separate molecules with no explicit water at 25 °C, in kJ/mol", "methods_and_checks": ["Each cluster is a free molecule, whose name gives the bond that breaks after a dash, or as atoms 1 and 2 of its SMILES, and one step's rate isn't a film's etch rate. The functionals' values are def2-TZVPD single points by PySCF 2.15.1, in SMD water unless another continuum is named, on B3LYP-D4's structures, which a learned potential proposed, and with B3LYP-D4's vibrations. Any CCSD(T) is Psi4 1.11's DLPNO, with MP2's correction to the basis limit and ωB97M-V's solvation. The separate reactants are the cluster alone, and the etchant with its waters, each at 1 mol/L but for water, which is pure.", "Against eight measured equilibria, ωB97M-V's net reactions are 28 kJ/mol (109%) too favourable for the four in which HF replaces a borate's OH, and 6 (47%) off on average for the rest.", {"for": ["HF"], "about": "Against the NBS tables (Wagman et al., J. Phys. Chem. Ref. Data 11, Suppl. 2, 1982), ωB97M-V in SMD hydrates a lone HF 14 kJ/mol (43%) too weakly, and a water 4 kJ/mol (16%) too strongly, which by itself makes the side with HF too high."}], "members": [{"member": "HF", "ωB97M-V": -44.4, "PBE0-D3(BJ)": -42.7, "r²SCAN-D4": -46.2, "LC-ωPBE-D3(BJ)": -43.6, "CCSD(T)": -43.5, "ωB97M-V in C-PCM": -41.5}, {"member": "H₃PO₄", "ωB97M-V": -9.9, "PBE0-D3(BJ)": -10.8, "r²SCAN-D4": -8.0, "LC-ωPBE-D3(BJ)": -13.7, "CCSD(T)": -10.9, "ωB97M-V in C-PCM": -7.2}], "agreement": {"margin": 4.0, "all methods": {"on_each_member's_sign": {"agree": 2, "disagree": 0}, "on_each_pair's_order": {"agree": 1, "disagree": 0}}, "PBE0-D3(BJ) against ωB97M-V": {"on_each_member's_sign": {"agree": 2, "disagree": 0}, "on_each_pair's_order": {"agree": 1, "disagree": 0}, "mean_difference": 0.4, "mean_absolute_difference_as_percent_of_the_mean_size": 4.8, "mean_absolute_difference_in_changes_between_members_as_percent_of_their_mean_size": 7.5}, "r²SCAN-D4 against ωB97M-V": {"on_each_member's_sign": {"agree": 2, "disagree": 0}, "on_each_pair's_order": {"agree": 1, "disagree": 0}, "mean_difference": 0.05, "mean_absolute_difference_as_percent_of_the_mean_size": 6.8, "mean_absolute_difference_in_changes_between_members_as_percent_of_their_mean_size": 10.7}, "LC-ωPBE-D3(BJ) against ωB97M-V": {"on_each_member's_sign": {"agree": 2, "disagree": 0}, "on_each_pair's_order": {"agree": 1, "disagree": 0}, "mean_difference": -1.5, "mean_absolute_difference_as_percent_of_the_mean_size": 8.5, "mean_absolute_difference_in_changes_between_members_as_percent_of_their_mean_size": 13.3}, "CCSD(T) against ωB97M-V": {"on_each_member's_sign": {"agree": 2, "disagree": 0}, "on_each_pair's_order": {"agree": 1, "disagree": 0}, "mean_difference": -0.05, "mean_absolute_difference_as_percent_of_the_mean_size": 3.5, "mean_absolute_difference_in_changes_between_members_as_percent_of_their_mean_size": 5.5}, "ωB97M-V in C-PCM against ωB97M-V": {"on_each_member's_sign": {"agree": 2, "disagree": 0}, "on_each_pair's_order": {"agree": 1, "disagree": 0}, "mean_difference": 2.8, "mean_absolute_difference_as_percent_of_the_mean_size": 10.3, "mean_absolute_difference_in_changes_between_members_as_percent_of_their_mean_size": 0.6}}}]}